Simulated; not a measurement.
{"formula": "Rb2TlAcF8", "space_group": "P2/m", "property": "relaxed structure and formation energy", "method": {"name": "r²SCAN", "program": "our DFT code", "known_error": "On oxides and halides in our tests, it missed measured formation enthalpies by 0.07 eV per atom and volumes by 1% on average."}, "notes": ["A learned potential took the relaxation's first steps, and DFT finished it. No distortion of lower symmetry was looked for, except any that an order of spins or orbitals brings, so the crystal may be unstable against one.", "The values with spin–orbit coupling rest on a further run, with no atom moved. All the others leave it out. In our tests on six compounds, our DFT code and VASP differed by 0.01 eV per atom on average in the coupling's effect on the formation energy.", "The hull is built from a list of measured and predicted phases of these elements, in the same method. Most of those were relaxed by a learned potential and then loosely by DFT, which in a few left the potential's cell as it was.", "Without spin–orbit coupling, which lowers free atoms of Tl, Pb, Bi and Po, the cohesive energy is too high.", "A label such as F1 counts that element's sites, in the structure's order.", "The formation energy is relative to bcc Rb, hcp Tl, fcc Ac and F₂ molecules.", "Our list of phases has no other structure of this formula, so none was compared.", "Actinium has no stable isotope, so this crystal is radioactive.", "The gap of a halide in r²SCAN is typically 25 to 35% too narrow, by our tests."], "structure": {"cell": {"a": 4.148, "b": 8.044, "c": 6.52, "beta": 93.17}, "sites": [["Rb", "2i", 0, 0.235, 0], ["Tl", "1g", 0.5, 0, 0.5], ["Ac", "1h", 0.5, 0.5, 0.5], ["F", "2m", 0.0591, 0, 0.3102], ["F", "2n", 0.0078, 0.5, 0.7163], ["F", "4o", 0.4659, 0.2314, 0.7016]], "relaxed_in": "r²SCAN", "before_relaxation": {"source": "a calculated one from the Alexandria database", "space_group": "P2/m", "cell": {"a": 4.206, "b": 8.143, "c": 6.602, "beta": 93.06}, "sites": [["Rb", "2i", 0, 0.2375, 0], ["Tl", "1g", 0.5, 0, 0.5], ["Ac", "1h", 0.5, 0.5, 0.5], ["F", "2m", 0.0633, 0, 0.3078], ["F", "2n", 0.0047, 0.5, 0.7128], ["F", "4o", 0.4661, 0.2343, 0.7015]]}}, "values": {"formation_energy_eV_per_atom": -3.171, "energy_above_hull_meV_per_atom": 69, "cohesive_energy_eV_per_atom": 4.35, "band_gap_eV": 3.84, "gap_is_direct": false, "least_direct_gap_eV": 3.92, "density_g_per_cm3": 5.77, "volume_Å3_per_atom": 18.1, "magnetic_order": "none", "formation_energy_with_spin_orbit_eV_per_atom": -3.158, "band_gap_with_spin_orbit_eV": 3.84, "least_direct_gap_with_spin_orbit_eV": 3.91, "dimensions_of_bonding": 3, "is_polar": false, "nearest_neighbours_Å": {"Tl–F": 2.15, "Ac–F": 2.47, "Rb–F": 2.77}, "neighbours": {"Rb": "8 F (2 at 2.77, 4 at 2.82 and 2 at 2.87 Å) [distorted RbF₈ cube]", "Tl": "8 F (2 at 2.15, 4 at 2.29 and 2 at 2.69 Å)", "Ac": "8 F (2 at 2.47 and 6 at 2.54 Å) [AcF₈ cube]", "F1": "2 Tl at 2.15 and 2.69 Å and 2 Rb at 2.77 Å", "F2": "2 Ac at 2.47 and 2.54 Å (112° apart) and 2 Rb at 2.82 Å", "F3": "1 Tl at 2.29 Å, 1 Ac at 2.54 Å and 2 Rb at 2.82 and 2.87 Å"}, "shortest_distances_of_other_pairs_Å": {"Rb–Rb": 3.78}, "lowest_mixture_of_other_formulas": [{"formula": "Rb2TlF5", "space_group": "Pnma", "share_of_atoms": 0.667, "formation_energy_eV_per_atom": -2.572, "structure_is_from": "Alexandria"}, {"formula": "AcF3", "space_group": "P6_3cm", "share_of_atoms": 0.333, "formation_energy_eV_per_atom": -4.577, "structure_is_by_analogy": true}], "energy_above_that_mixture_meV_per_atom": 69}, "notes_on_the_results": {"notes": ["Through its 8 F, Tl shares edges with 2 Tl and 2 Ac. Through its 8 F, Ac shares edges with 2 Tl and 2 Ac. That count leaves out Rb.", "No moments survive from a start with parallel spins.", "The band gap is indirect, from the zone-boundary point k = (0.5, 0, 0) to Γ. The least direct gap lies at Γ. Here k is in the reciprocal axes of the conventional cell."]}, "run_times": {"relaxation_and_ground_state": ["The learned potential PET-MAD, first guess at the structure, which DFT may not use (12 atoms): 12 s on 4 vCPUs (AMD EPYC).", "Our DFT code, r²SCAN single point, 3 runs (12 atoms): from 8 s (36 k-points) to 25 s (192 k-points) on 4 vCPUs (AMD EPYC), summing to 52 s.", "Our DFT code, r²SCAN relaxation (12 atoms, 54 k-points, 8 steps): 18 s on 16 vCPUs (AMD EPYC).", "Our DFT code, r²SCAN single point with band energies (12 atoms, 54 k-points, bands at 118 k-points): 7 s on 16 vCPUs (AMD EPYC).", "Our DFT code, r²SCAN single point with band energies (12 atoms, 54 k-points, bands at 10 k-points): 13 s on 4 vCPUs (AMD EPYC).", "Our DFT code, r²SCAN+SOC single point with band energies (12 atoms, 36 k-points, bands at 14 k-points): 15 s on 16 vCPUs (AMD EPYC).", "Together these used 16 vCPU-minutes."]}}